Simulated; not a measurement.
{"formula": "CsSrCdBr5", "space_group": "C2/c", "property": "refractive index and optical absorption", "method": {"name": "r²SCAN+rVV10 by independent particles, moved to HSE06's gap, without excitons, local fields, phonons or spin–orbit coupling", "program": "dft", "known_error": "In our tests on 54 crystals with direct gaps over 1.2 eV, it missed the refractive index measured below the gap by 3% on average, while Abbe numbers were about a quarter too high, and absorption near the edge was often only half the measured."}, "notes": ["The onsets rest on HSE06's gap, which is too narrow in such halides, and leave out excitons, which lower a real edge and so take back part of that error. In our tests on five, that gap lay from 1.5 eV under the measured edge of absorption to 0.3 above it.", "The remaining notes are on the crystal's structure and ground state.", "The gap of a halide in r²SCAN+rVV10 is typically 25 to 35% too narrow, by our tests."], "caution": "Some of these results are doubtful; see the notes after them.", "values": {"refractive_index_at_long_wavelengths": 1.71, "electronic_permittivity": 2.94, "refractive_index_at_589_nm": 1.75, "refractive_index_at_589_nm_by_polarisation": {"at 10° from a": 1.73, "along b": 1.75, "nearly perpendicular to the ab plane": 1.76}, "birefringence_at_long_wavelengths": 0.029, "birefringence_at_589_nm": 0.032, "abbe_number": 30, "onset_of_direct_absorption_at_1_per_μm_eV": 4.73, "onset_above_band_gap_eV": 0.06, "onset_of_direct_absorption_at_10_per_μm_eV": 5.3, "direct_absorption_at_589_nm_per_μm": 0, "efficiency_of_an_ideal_solar_cell_0.5_μm_thick_by_direct_absorption_percent": 0.0}, "structure": {"cell": {"a": 9.733, "b": 13.297, "c": 10.553, "beta": 112.19}, "sites": [["Cs", "4e", 0, 0.3538, 0.25], ["Sr", "4a", 0, 0, 0], ["Cd", "4e", 0, 0.6842, 0.25], ["Br", "4e", 0, 0.0924, 0.25], ["Br", "8f", 0.1193, 0.2101, 0.6109], ["Br", "8f", 0.1809, 0.4269, 0.9503]], "relaxed_in": "r²SCAN+rVV10", "starting_structure": "a calculated one from the Alexandria database"}, "ground_state": {"method": "r²SCAN+rVV10", "program": "dft", "energy_above_hull_meV_per_atom": 79, "magnetic_order": "none"}, "notes_on_the_results": {"notes": ["Every transition is moved up by 0.71 eV, which makes the least direct gap 4.67 eV, as in HSE06. That is also its band gap.", "The transition across r²SCAN+rVV10's least direct gap, at Γ, is allowed: its Kane energy 2|p|²/m is 1.93 eV, as a mean over polarisations. Another strong transition lies only 0.11 eV higher, and isn't counted.", "Some polarisation reaches 1 per μm at 4.68 eV, and at 4.80 eV all of them do, a spread of 0.12 eV. The first polarisation lies at 55° from c and the last at 33° from a, 90° apart.", "Up to 12 eV, the mean ε₂, smoothed by 0.1 eV, has peaks of 2.1 at 5.7 eV, 4.2 at 8.1 eV and 3.8 at 9.9 eV.", "Spin–orbit coupling, which is left out, narrows the least direct gap by 0.14 eV, and may move the onsets by as much."]}, "run_times": {"this_property": ["HSE06 single point with band energies (16 atoms, 12 k-points, bands at 3 k-points): 62 s on 16 vCPUs (Intel Xeon).", "r²SCAN+rVV10 single point with independent-particle optics (16 atoms, 30 k-points, 190 bands, k·p interpolation between the k-points): 2.2 min on 4 vCPUs (Intel Xeon).", "r²SCAN+rVV10 single point with independent-particle optics (16 atoms, 30 k-points, 1 k-point for the optics, 59 empty bands): 60 s on 4 vCPUs (Intel Xeon).", "Together these used 29 vCPU-minutes."]}}